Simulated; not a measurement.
{"formula": "Na3LiNp2S6", "space_group": "C2/m", "property": "electric field gradients and quadrupole couplings", "method": {"name": "r²SCAN", "program": "dft", "known_error": "In our tests on 74 crystals, none a known magnet or with a U, 83 quadrupole couplings lay typically 10% from the measured ones, but small ones can be far off, and in four salts with nearly degenerate d orbitals Fe's Mössbauer splittings were mostly 1.6 to 3 times too large."}, "notes": ["The gradients are for atoms at rest. Vzz is the tensor's principal value of largest size. A coupling is the size of eQVzz/h, for the isotope's tabulated quadrupole moment Q (Stone, IAEA, INDC(NDS)-0833, 2021). A site's number counts its element's sites in the structure's order.", "Spin–orbit coupling is left out, which can move the gradients at and beside Np. In our tests it moved some heavy elements' by next to nothing, and Bi's in Bi₂Se₃ by over half.", "The gradients are those of the magnetic state, whose order, uneven filling of the orbitals or slight distortion can give a site a gradient or an asymmetry that the structure's symmetry forbids. Where it makes a site's atoms differ, the largest is given. An NQR line leaves out the hyperfine field of that order, which would split it.", "The remaining notes are on the crystal's structure and ground state.", "A partly filled 5f shell has several states in r²SCAN, and a calculation can end in one that is up to 0.1 eV per atom above the lowest, with another gap and another ranking of the magnetic orders.", "The ground state's moments on neptunium are the spins alone, without the orbital moments that spin–orbit coupling brings. The real moments on neptunium, and their order, may be quite different, or they may vanish.", "r²SCAN puts the filled 5f levels of neptunium too high and the empty ones too low, so the real gap may be much wider than r²SCAN's.", "With spin–orbit coupling a gap in r²SCAN is usually too narrow, so it needn't be nearer the real one than the gap without.", "r²SCAN can choose the wrong magnetic order, or give one to a crystal that really has none."], "caution": "Some of these results are doubtful; see the notes after them.", "values": {"sites": {"Na1": {"Vzz_1e21_V_per_m2": -0.53, "asymmetry": 0.01, "Vzz_axis": "towards a neighbouring S", "isotope": "23Na", "quadrupole_coupling_size_MHz": 1.34, "highest_NQR_line_MHz": 0.671}, "Na2": {"Vzz_1e21_V_per_m2": -0.27, "asymmetry": 0.94, "Vzz_axis": "at 44° to its shortest bond (to S)", "isotope": "23Na", "quadrupole_coupling_size_MHz": 0.69, "highest_NQR_line_MHz": 0.392}, "Li": {"Vzz_1e21_V_per_m2": 0.023, "asymmetry": 0.07, "isotope": "7Li", "quadrupole_coupling_size_MHz": 0.022, "highest_NQR_line_MHz": 0.011}, "Np": {"Vzz_1e21_V_per_m2": null}, "S1": {"Vzz_1e21_V_per_m2": -0.189, "asymmetry": 0.27, "isotope": "33S", "quadrupole_coupling_size_MHz": 0.318, "highest_NQR_line_MHz": 0.161}, "S2": {"Vzz_1e21_V_per_m2": -0.2, "asymmetry": 0.42, "isotope": "33S", "quadrupole_coupling_size_MHz": 0.338, "highest_NQR_line_MHz": 0.174}}}, "structure": {"cell": {"a": 6.886, "b": 11.918, "c": 6.956, "beta": 109.24}, "sites": [["Na", "2a", 0, 0, 0], ["Na", "4g", 0, 0.3386, 0], ["Li", "2d", 0, 0.5, 0.5], ["Np", "4h", 0, 0.167, 0.5], ["S", "4i", 0.2311, 0, 0.7272], ["S", "8j", 0.2482, 0.3276, 0.7267]], "relaxed_in": "r²SCAN", "starting_structure": "a calculated one from the Alexandria database"}, "ground_state": {"method": "r²SCAN", "program": "dft", "energy_above_hull_meV_per_atom": 0, "magnetic_order": "antiferromagnetic"}, "notes_on_the_results": {"notes": ["In 10²¹ V/m², Vzz comes out as +9.54 (asymmetry 0.11) at Np. That isn't given as a value, since the f shell may be partly filled, and this calculation can't be relied on for which of its orbitals are filled.", "Where the asymmetry is near 1, Vzz's sign and axis say little."]}, "run_times": {"this_property": ["r²SCAN single point with electric field gradients (24 atoms, 80 k-points, spin-polarised): 6.7 min on 16 vCPUs (Intel Xeon)."]}}